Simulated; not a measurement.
{"fragment": "BHN(C(CH3)(NCH3))(CH3)", "formula": "BC4H10N2", "face": "Rh(111)", "about": "Part of a network of reactions for the thermal atomic layer deposition of Rh on itself. The slab was cut from the crystal at rev-vdW-DF2's lattice (a = 3.811 Å), and is 6.6 Å thick, with its lowest 50% of atoms held. In rev-vdW-DF2's tests of this slab with Cl, CO and an adatom, a finer k-mesh than the energies' moved an energy of adsorption by up to 0.01 eV (0.6%), a wider cell (where the site was the same) by 0.04 eV (2.1%), and more held layers by 0.06 eV (3.0%), where the percentages are of those energies' mean size. The clean slab has no moment in rev-vdW-DF2, but r²SCAN+rVV10 has a magnetic state that is 3 meV an atom lower, which isn't used.", "method": "Plane-wave PAW DFT. rev-vdW-DF2 made the structures and vibrations, from starts that learned potentials proposed, and r²SCAN+rVV10, optB88-vdW and RPBE are single points on those structures. optB88-vdW is close kin to rev-vdW-DF2, so their agreement shows little, and RPBE has no dispersion, so it binds large fragments too weakly. A star marks what is adsorbed. Each fragment is alone in its cell on a clean face, where a film that grows is crowded and rough. Energies are electronic, with no zero-point energy unless they say so. The slab is Rh64, with its lowest 32 atoms held, in a cell of 1.01 nm² by 25 Å, with a dipole correction. Its k-mesh is 2×2 shifted for structures and 3×3 shifted for energies, which are extrapolated from a Gaussian smearing of 0.2 eV. Each energy had a search for lower electronic states. rev-vdW-DF2's also tested for a magnet, and the other methods have spin only where it found one. Free molecules and solids were relaxed in rev-vdW-DF2 too, in cells and meshes of their own, and each method has one cutoff for them and the slab. Atoms count as bonded within 1.22 times the sum of their covalent radii plus 0.1 Å, and hollows of different stacking aren't told apart. Wavenumbers are with the slab held still, so by the reduced mass the stretch of a bond to one of its atoms is too low, by up to about half where that atom is much the lighter.", "search": "The learned potential PET-MAD relaxed 112 starts, which were made by docking it at random sites. It then tried 96 changes to the lowest. Another learned potential relaxed 144 more starts. DFT relaxed 5 of the proposed structures.", "known_errors": ["Against 9 binding energies of H, O and small molecules on Ru, Rh and Ir, derived from measurements, the mean absolute error was 0.33 eV (29% of the mean size) in rev-vdW-DF2, 0.49 (43%) in r²SCAN+rVV10, 0.33 (29%) in optB88-vdW and 0.29 (25%) in RPBE. In rev-vdW-DF2, all of them were too strong. RPBE's error is mostly that of NH₃ and two alkanes, which it binds too weakly or not at all. In rev-vdW-DF2, 7 differences between them of over 0.2 eV (0.61 on average) were 25% off, and 100% had the right sign. So rev-vdW-DF2 missed our pass mark (0.2 eV and 25%, with differences under 50% off and 85% right in sign). Trends between faces are barely tested. No measured case had a halogen, a precursor or a large ligand, or was on Mo or a compound.", "A random 75 early fragments were searched again, about three times as hard and from another seed. In rev-vdW-DF2 that found a state over 0.1 eV lower (3% of a mean formation energy) in 6 of them, by at most 0.8 eV. The larger ones among them had had about 50 to 65 starts on PET-MAD, where later ones have 112."], "first_starts_that_became_something_else_on_PET-MAD": {"BN(C(CH3)(NCH3))(CH3)* + H*": 26, "cyclo[BHCH2C(NCH3)N(CH3)]* + H*": 2, "BN(C(CH3)(NHCH3))(CH3)*": 1}, "formation_energy_eV": {"reaction": "BH3(g) + 2 NH3(g) + 4 CH4(g) → BHN(C(CH3)(NCH3))(CH3)* + 7.5 H2(g)", "rev-vdW-DF2": 0.58, "r²SCAN+rVV10": 0.76, "optB88-vdW": 0.73, "RPBE": 3.55, "range": "2.97 eV, 211% of their mean size (0.18 eV without RPBE)", "signs": "agree"}, "in_rev-vdW-DF2": {"bonded": "B to 3 Rh; H to 1 Rh; N to 1 Rh; C to 1 Rh; N to 2 Rh", "bonds_to_the_slab_Å": {"B1–Rh(s)": [2.07, 2.08, 2.13], "H2–Rh(s)": [1.77], "N3–Rh(s)": [2.4], "C8–Rh(s)": [2.09], "N13–Rh(s)": [2.06, 2.09]}, "own_bonds_Å": {"B1–H2": 1.35, "B1–N3": 1.47, "N3–C4": 1.47, "N3–C8": 1.48, "C8–C9": 1.51, "C8–N13": 1.47, "N13–C14": 1.47}, "bader_charge_e": -0.09, "bader_charges_e": {"B1": 1.1, "N3": -1.31, "C4": 0.33, "C8": 0.5, "C9": 0.02, "N13": -0.89, "C14": 0.3}, "work_function_eV": {"clean": 5.43, "with_it": 4.05}, "d_band_centre_of_the_bonded_atoms_when_clean_eV": -1.77, "largest_move_of_a_slab_atom_Å": 0.15, "wavenumbers_cm-1": "96 116 140 168 204 222 243 265 274 295 308 318 351 423 495 513 534 569 646 692 807 933 993 1016 1062 1068 1080 1087 1094 1137 1173 1253 1345 1371 1398 1405 1412 1416 1425 1435 1445 1705 2891 2903 2927 2967 2982 2991 2995 3028 3035", "poses_and_their_eV_above_it_on_the_structures_mesh": [["B to 3 Rh; H to 1 Rh; N to 1 Rh; C to 1 Rh; N to 2 Rh", 0.0], ["B to 3 Rh; H to 1 Rh; N to 1 Rh; C to 1 Rh; N to 2 Rh", 0.07], ["B to 3 Rh; H to 1 Rh; N to 1 Rh; C to 1 Rh; N to 2 Rh", 0.11]], "structure_Å": "B1 0.00 0.00 1.39; H2 -0.07 1.27 1.84; N3 -0.46 -1.13 2.20; C4 -1.43 -1.04 3.29; H5 -1.95 -0.08 3.20; H6 -2.18 -1.84 3.21; H7 -0.93 -1.10 4.27; C8 0.33 -2.37 1.99; C9 0.16 -3.43 3.06; H10 0.41 -3.04 4.06; H11 0.82 -4.27 2.83; H12 -0.87 -3.81 3.08; N13 1.71 -1.99 1.69; C14 2.52 -1.56 2.85; H15 1.98 -0.80 3.43; H16 3.47 -1.14 2.49; H17 2.74 -2.43 3.49; Rh(s) 1.42 -0.75 0.07; Rh(s) -0.06 1.63 0.11; Rh(s) -1.46 -0.78 0.04; Rh(s) -0.11 -3.09 0.07; Rh(s) 2.60 -3.08 0.14"}, "doubts": ["Some of these results are doubtful; see the notes after them."], "notes_on_the_results": {"doubts": ["In DFT 1 of its 5 starts didn't stay whole, and the lowest of those became BN(C(CH3)(NCH3))(CH3)* + H*, so this minimum may be a high and short-lived one, whose energy is no guide to how strongly the face binds it."]}, "run_times": ["a search for a fragment's poses with the learned potential PET-MAD (81 atoms): 1,019 s on 16 vCPUs (Intel Xeon).", "relaxations with a learned potential, and not DFT (81 atoms): 28 s on one shared H100.", "rev-vdW-DF2 relaxation of a slab, 6 runs (64 to 81 atoms): 27 to 452 s each on 16 vCPUs (AMD EPYC, Intel Xeon).", "rev-vdW-DF2 single point on a slab, with a search for lower electronic states, 3 runs (64 to 81 atoms): 18 to 1,013 s each on 16 vCPUs (AMD EPYC, Intel Xeon).", "r²SCAN+rVV10 single point on a slab, with a search for lower electronic states, 2 runs (64 to 81 atoms): 101 to 370 s each on 16 vCPUs (AMD EPYC, Intel Xeon).", "optB88-vdW single point on a slab, with a search for lower electronic states, 2 runs (64 to 81 atoms): 40 to 96 s each on 16 vCPUs (AMD EPYC, Intel Xeon).", "RPBE single point on a slab, with a search for lower electronic states, 2 runs (64 to 81 atoms): 29 to 48 s each on 16 vCPUs (AMD EPYC).", "rev-vdW-DF2 force constants of an adsorbate by finite differences in the DFT code, 3 runs (81 atoms): 475 to 994 s each on 16 vCPUs (AMD EPYC, Intel Xeon)."]}